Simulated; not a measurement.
{"formula": "CoO", "space_group": "R-3m", "property": "refractive index and optical absorption", "method": {"name": "r²SCAN+U by independent particles, moved to HSE06's gap, without excitons, local fields, phonons or spin–orbit coupling", "program": "dft", "known_error": "We have no test on magnets, and in our tests on 54 other crystals with direct gaps over 1.2 eV, it missed the refractive index measured below the gap by 3% on average."}, "notes": ["In a magnet one shift for all transitions is crude, and those within an ion's own shell, which colour many such crystals, are missing.", "The onsets share the error of HSE06's gap. In our tests on 44 magnetic insulators of 3d metals, HSE06 missed the measured gap, mostly an edge of absorption, by 0.7 eV on average, and was usually too wide.", "The remaining notes are on the crystal's structure and ground state.", "In our tests on oxides, the gap in r²SCAN with a U missed measured ones by 0.5 eV on average, and was about as often too wide as too narrow.", "r²SCAN+U can choose the wrong magnetic order, or give one to a crystal that really has none.", "With a U, an order of the d orbitals can distort a crystal far more than it really does."], "caution": "The crystal's structure or ground state is in some doubt; see the notes after the results.", "values": {"refractive_index_at_long_wavelengths": 2.15, "electronic_permittivity": 4.63, "refractive_index_at_589_nm": 2.21, "refractive_index_at_589_nm_by_polarisation": {"across c": 2.22, "along c": 2.19}, "abbe_number": 27, "onset_of_direct_absorption_at_1_per_μm_eV": 4.25, "onset_above_band_gap_eV": 0.77, "onset_of_direct_absorption_at_10_per_μm_eV": 4.59, "direct_absorption_at_589_nm_per_μm": 0, "efficiency_of_an_ideal_solar_cell_0.5_μm_thick_by_direct_absorption_percent": 0.0}, "measured": ["The measured electronic permittivity is 5, at room temperature, by infrared reflectivity, on a single crystal (Kant et al., arXiv:0809.0997, 2008).", "Measured on CoO (rocksalt, paramagnetic, Fm-3m): electronic permittivity 5 (single crystal, 300 K, infrared reflectivity fit up to 2000 cm-1).", "Measured on CoO (Fm-3m): refractive index 2.3 (at 589 nm).", "Measured on CoO (B1, Fm-3m): refractive index 2.33 (at 589 nm)."], "structure": {"cell": {"a": 3.025, "c": 7.321}, "sites": [["Co", "3a", 0, 0, 0], ["O", "3b", 0, 0, 0.5]], "relaxed_in": "r²SCAN+U (U = 2.3 eV on Co)", "starting_structure": "a measured one from the Crystallography Open Database"}, "ground_state": {"method": "r²SCAN+U", "program": "dft", "energy_above_hull_meV_per_atom": 0, "magnetic_order": "antiferromagnetic"}, "notes_on_the_results": {"notes": ["Every transition is moved up by 1.12 eV, which makes the least direct gap 4.24 eV, as in HSE06. The band gap in HSE06 is 3.48 eV, and without phonons nothing is absorbed between the two.", "The transition across r²SCAN+U's least direct gap is weak: its Kane energy 2|p|²/m is 0.81 eV, as a mean over polarisations (1.2 across c and 0.00 along c). That is summed over the 2 transitions within about 0.03 eV of the lowest. The first transition at that point whose mean Kane energy is 1 eV or more lies 1.55 eV higher.", "Some polarisation reaches 1 per μm at 4.24 eV, and at 4.86 eV all of them do, a spread of 0.61 eV. By axis, it is first reached at 4.24 eV across c and 4.86 eV along c.", "Up to 11 eV, the mean ε₂, smoothed, has peaks of 1.1 at 4.6 eV and 10 at 6.7 eV.", "The remaining notes are on the crystal's structure and ground state.", "The crystal's structure is within 0.1 Å of space group Fm-3m.", "The crystal's relaxation began in space group Fm-3m with 2 atoms in the primitive cell, and didn't keep that symmetry.", "The lowest calculated mixture of competing phases rests on the fitted energy of Co, with which that metal's compounds are usually off by 0.1 eV for each of its atoms, and seldom by over 0.3. Alloys and other metal-rich compounds of Co are left out in r²SCAN+U, and one of them might lower the mixture."]}, "run_times": {"this_property": ["HSE06 single point (4 atoms, 200 k-points, spin-polarised): 9 s on 16 vCPUs (AMD EPYC).", "r²SCAN+U single point with independent-particle optics, 2 runs (4 atoms, 864 k-points, spin-polarised): 10 s (1 k-point for the optics, 17 empty bands) and 5.0 min (21 empty bands) on 4 vCPUs (AMD EPYC).", "Together these used 23 vCPU-minutes."]}}